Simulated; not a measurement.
{"formula": "VRuRhGa", "space_group": "P4mm", "property": "optical response and colour of a metal", "method": {"name": "r²SCAN", "program": "dft", "known_error": "In our tests on 21 metals, its reflectance near 633 nm missed the measured one by 4 percentage points in the median, but by 19 to 28 in copper, TiN and AuAl₂, and in an earlier test by 38 in VN."}, "notes": ["The spectrum is that of independent particles, without local fields or spin–orbit coupling. The free electrons' damping isn't calculated, but taken as 0.1 eV. The transitions between bands are smeared by 0.1 eV, and their lifetimes, which would smooth peaks and dips, are left out.", "A reflectance is a flat surface's at normal incidence, and the colour is that of its mirror reflection in daylight. They and ε are means over polarisations. The film is free-standing and has that mean ε, and the sunlight is AM1.5G. The sphere is far smaller than the wavelength, and a value for a range is a mean over photon energy.", "These are the figures of the magnetic order that is given, and can change much with that order. The plasma energy and colour can be far off if the moments are false.", "The lowest plasmon is taken as the first energy at which ε₁ rises through zero with an ε₂ under 2, or under 5 if that zero is sharp. The strongest peak of energy loss can lie far higher. Over 8 eV ε₁ often grazes zero, so the plasmon can be many eV wide, and another zero could have counted. Its energy hasn't been tested against measurement.", "The remaining notes are on the crystal's structure and ground state.", "r²SCAN can give a metal moments that are too large, or that the real one lacks, and can choose the wrong order."], "caution": "The crystal's structure or ground state is in some doubt; see the notes after the results.", "structure": {"cell": {"a": 3.013, "c": 5.955}, "sites": [["V", "1a", 0, 0, 0], ["Ru", "1b", 0.5, 0.5, 0.2386], ["Rh", "1b", 0.5, 0.5, 0.7385], ["Ga", "1a", 0, 0, 0.4924]], "relaxed_in": "r²SCAN", "starting_structure": "a calculated one from the Alexandria database"}, "values": {"unscreened_plasma_energy_of_free_electrons_eV": 3.24, "least_unscreened_plasma_energy_over_polarisations_eV": 1.82, "polarisation_of_plasmon_and_onset": "across c", "lowest_plasmon_eV": 19.85, "interband_onset_eV": null, "reflectance_percent": {"450 nm": 56, "550 nm": 55, "633 nm": 54, "650 nm": 54}, "permittivity_at_633_nm": {"ε1": 13, "ε2": 28}, "interband_ε2": {"0.5 eV": 67, "0.75 eV": 29, "1 eV": 19, "1.25 eV": 23, "1.5 eV": 25, "2 eV": 27, "3 eV": 29, "5 eV": 10}, "colour_CIELAB": {"L*": 79, "a*": -1, "b*": -1, "C*": 2}, "sunlight_absorbed_by_an_opaque_piece_percent": 44, "daylight_through_a_10_nm_film_percent": 15, "width_of_hyperbolic_range_eV": 0.0, "absorption_of_a_small_sphere_in_water_um2_per_um3": {"400 to 700 nm": 7.7, "700 to 1350 nm": 3.7}, "mean_interband_ε2_from_800_to_2500_nm": 28}, "ground_state": {"method": "r²SCAN", "program": "dft", "energy_above_hull_meV_per_atom": 72, "magnetic_order": "ferromagnetic", "kind_of_order_is_decided_in_this_method": false}, "notes_on_the_results": {"notes": ["The free electrons' plasma energy is 3.24 eV (3.8 across c and 1.8 along c). The plasmon is given for light polarised across c, where the crystal conducts best. That polarisation's ε₁ first rises through zero at 0.98 eV, but with an ε₂ of 24 that is too damped to count as a plasmon. The lowest zero that is sharp, or has little loss, is the plasmon at 19.85 eV.", "Up to 8 eV, the mean ε₂ of the transitions between bands has a local peak of 31 at 2.4 eV. For light polarised across c, the ε₂ of the transitions between bands is already over 1 at 0.3 eV, the lowest energy that is looked at, so no onset is given. A clear window, in which it stays under 1 just above the plasmon, is looked for only where the plasmon lies under 5 eV.", "At 633 nm, depending on the polarisation, it reflects 51% across c and 60% along c, a contrast of 9 points.", "The absorption of a small sphere of it in water has no strong, clear peak between 0.5 and 5 eV, but rises to 50 μm² per μm³ by 5 eV. The sphere's plasmon needs ε₁ near −3.5 and a small ε₂.", "From 0.3 eV, the lowest energy that is looked at, to 0.98 eV, ε₁ is negative for one polarisation and positive for another, and that is the widest of several such stretches. But to count as hyperbolic it has to be larger in size than ε₂ in both, and no such range is 0.05 eV wide. Within that stretch it comes nearest at 0.64 eV, where ε is −29 + 56i across c and 16 + 23i along c.", "The remaining notes are on the crystal's structure and ground state.", "The magnetic order is undecided, since the lowest states are too close to rank with confidence."]}, "run_times": {"this_property": ["r²SCAN single point with independent-particle optics (4 atoms, 4,096 k-points, 65 bands, k·p interpolation between the k-points, spin-polarised): 2.0 min on 4 vCPUs (AMD EPYC)."]}}